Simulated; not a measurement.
{"series": "Co through openings in monolayer 1H-WS₂", "what_changes": "the opening", "about": "These values are gathered from the members' own records, and the series may have further members that aren't given here. A pair of members is compared in the methods that have both. The methods disagree on it if two put it in opposite orders, each by more than any stated margin, and it's otherwise too close to tell if one is within that margin. Signs are counted likewise. A percentage is null where the mean size is within the margin. Agreement between methods doesn't show that they're right.", "quantities": [{"quantity": "the barrier for one neutral atom to pass through, from where it lands on the upper face (0 where it falls into the opening; a low one can hide a deep trap, as it leaves out the energy to get away), in eV", "methods_and_checks": ["Plane-wave PAW DFT in our DFT code, on a neutral, free-standing sheet. r²SCAN+rVV10 (in TaS₂ and NbS₂, rev-vdW-DF2) relaxed the minima and paths, which the learned potential PET-MAD-S 1.6 proposed, and the other functionals are single points at its structures. The barriers are unchecked, as we found no measured one for a metal's passage through a known opening. Against related measurements, mostly on supported sheets or bulk crystals, r²SCAN+rVV10 missed two of our marks. Taking a top under the free atom's energy plus 0.3 eV as passable, it gave 4 of 5 reported outcomes (3 of them inferred with DFT's help), but not the only one that was blocked, Au at bilayer silica. For K on graphene it gave a binding 46% (0.46 eV) stronger, and a height just over 7% lower, than those on graphite, against marks of 25% and 7%. It met our marks on 6 bond lengths in graphene's holes (1.2% off on average; 4 are EXAFS fits of N-doped carbon powders) and on adatoms' sites and magnetism (5 of 6 right, but not Co's site). The search can miss a lower path or minimum. A second one, with other random starts and twice the effort, moved 5 of 58 random cases' barriers by over 0.1 eV: one down by 0.4 eV (53%), and four up by 8 to 14%. Another learned potential led DFT to a barrier over 0.1 eV lower in 2 of 27 (by 4 to 5%), and to such a deeper minimum in 1 of 28 (by 7% of its binding). Cells about twice as large moved 10 barriers by 0.05 eV on average (1.5% of their mean, but 45% of the smallest), and their binding energies by up to 7%, though the cases that depend most on the k-mesh weren't among them. In 4 cases VASP, on the same structures, differed by up to 0.02 eV in the barrier (at most 8%) and up to 0.13 eV in the binding energy (29% of that one)."], "members": [{"member": "O in place of one S of the upper face", "r²SCAN+rVV10": 3.53, "HSE06+rVV10": 3.85, "rev-vdW-DF2": 3.32, "RPBE": 3.68}, {"member": "no defect", "r²SCAN+rVV10": 3.13, "HSE06+rVV10": 3.33, "rev-vdW-DF2": 2.97, "RPBE": 3.36}, {"member": "one S vacancy in the upper face", "r²SCAN+rVV10": 4.16, "HSE06+rVV10": 4.87, "RPBE": 4.2}, {"member": "one W vacancy", "note": "From above the atom relaxes as far as it does from below, so no barrier was found on the way in. What holds it back is the depth of its minimum. In r²SCAN+rVV10 the opening holds the atom 5.7 eV more tightly than the perfect sheet does, so getting away costs more than passing.", "r²SCAN+rVV10": 0.0}, {"member": "two S vacancies, one in each face and as close as they can be", "r²SCAN+rVV10": 2.53, "HSE06+rVV10": 3.13, "rev-vdW-DF2": 2.3, "RPBE": 2.8}, {"member": "two neighbouring S vacancies in the upper face", "r²SCAN+rVV10": 3.33, "HSE06+rVV10": 3.72, "rev-vdW-DF2": 3.06, "RPBE": 3.4}, {"member": "a vacancy of one W and three of its S neighbours (cut from the upper face)", "note": "A negative barrier means that those single points put the top's structure under the landing's, so that they show no barrier at that structure. In r²SCAN+rVV10 the opening holds the atom 3.1 eV more tightly than the perfect sheet does, so getting away costs more than passing.", "r²SCAN+rVV10": 0.02, "HSE06+rVV10": 0.03, "rev-vdW-DF2": -0.02, "RPBE": -0.02}, {"member": "two neighbouring empty S columns", "note": "In r²SCAN+rVV10 the cell's moment is 3 μB at the upper landing and 1 at the top, so the barrier assumes that the spin changes freely on the way.", "r²SCAN+rVV10": 1.94, "HSE06+rVV10": 2.65, "rev-vdW-DF2": 1.36, "RPBE": 1.86}, {"member": "a vacancy of one W and all its six S neighbours", "note": "From above the atom relaxes as far as it does from below, so no barrier was found on the way in. What holds it back is the depth of its minimum. In r²SCAN+rVV10 the opening holds the atom 3.8 eV more tightly than the perfect sheet does, so getting away costs more than passing. ", "r²SCAN+rVV10": 0.0}]}, {"quantity": "the atom's binding energy in the deepest minimum that was found at the opening with the sheet's atoms in their places, from the free atom (positive where it binds), in eV", "methods_and_checks": ["Plane-wave PAW DFT in our DFT code, on a neutral, free-standing sheet. r²SCAN+rVV10 (in TaS₂ and NbS₂, rev-vdW-DF2) relaxed the minima and paths, which the learned potential PET-MAD-S 1.6 proposed, and the other functionals are single points at its structures. The barriers are unchecked, as we found no measured one for a metal's passage through a known opening. Against related measurements, mostly on supported sheets or bulk crystals, r²SCAN+rVV10 missed two of our marks. Taking a top under the free atom's energy plus 0.3 eV as passable, it gave 4 of 5 reported outcomes (3 of them inferred with DFT's help), but not the only one that was blocked, Au at bilayer silica. For K on graphene it gave a binding 46% (0.46 eV) stronger, and a height just over 7% lower, than those on graphite, against marks of 25% and 7%. It met our marks on 6 bond lengths in graphene's holes (1.2% off on average; 4 are EXAFS fits of N-doped carbon powders) and on adatoms' sites and magnetism (5 of 6 right, but not Co's site). The search can miss a lower path or minimum. A second one, with other random starts and twice the effort, moved 5 of 58 random cases' barriers by over 0.1 eV: one down by 0.4 eV (53%), and four up by 8 to 14%. Another learned potential led DFT to a barrier over 0.1 eV lower in 2 of 27 (by 4 to 5%), and to such a deeper minimum in 1 of 28 (by 7% of its binding). Cells about twice as large moved 10 barriers by 0.05 eV on average (1.5% of their mean, but 45% of the smallest), and their binding energies by up to 7%, though the cases that depend most on the k-mesh weren't among them. In 4 cases VASP, on the same structures, differed by up to 0.02 eV in the barrier (at most 8%) and up to 0.13 eV in the binding energy (29% of that one)."], "members": [{"member": "O in place of one S of the upper face", "r²SCAN+rVV10": 2.14, "HSE06+rVV10": 1.11, "rev-vdW-DF2": 2.5, "RPBE": 1.69}, {"member": "no defect", "r²SCAN+rVV10": 2.15, "HSE06+rVV10": 1.14, "rev-vdW-DF2": 2.5, "RPBE": 1.71}, {"member": "one S vacancy in the upper face", "r²SCAN+rVV10": 3.69, "HSE06+rVV10": 3.13, "rev-vdW-DF2": 3.88, "RPBE": 3.06}, {"member": "one W vacancy", "r²SCAN+rVV10": 7.84, "HSE06+rVV10": 7.22, "rev-vdW-DF2": 7.79, "RPBE": 6.9}, {"member": "two S vacancies, one in each face and as close as they can be", "r²SCAN+rVV10": 3.39, "HSE06+rVV10": 2.83, "rev-vdW-DF2": 3.59, "RPBE": 2.81}, {"member": "two neighbouring S vacancies in the upper face", "r²SCAN+rVV10": 3.79, "HSE06+rVV10": 3.14, "rev-vdW-DF2": 4.01, "RPBE": 3.2}, {"member": "a vacancy of one W and three of its S neighbours (cut from the upper face)", "r²SCAN+rVV10": 5.26, "HSE06+rVV10": 4.33, "rev-vdW-DF2": 5.56, "RPBE": 4.83}, {"member": "two neighbouring empty S columns", "r²SCAN+rVV10": 3.89, "HSE06+rVV10": 3.46, "rev-vdW-DF2": 3.78, "RPBE": 3.02}, {"member": "a vacancy of one W and all its six S neighbours", "r²SCAN+rVV10": 5.97, "HSE06+rVV10": 5.33, "rev-vdW-DF2": 6.1, "RPBE": 5.54}], "agreement": {"margin": 0.1, "all methods": {"on_each_member's_sign": {"agree": 9, "disagree": 0}, "on_each_pair's_order": {"agree": 32, "disagree": 1, "too_close_to_tell": 3}}, "HSE06+rVV10 against r²SCAN+rVV10": {"on_each_member's_sign": {"agree": 9, "disagree": 0}, "on_each_pair's_order": {"agree": 33, "disagree": 0, "too_close_to_tell": 3}, "mean_difference": -0.714, "mean_absolute_difference_as_percent_of_the_mean_size": 16.9, "mean_absolute_difference_in_changes_between_members_as_percent_of_their_mean_size": 11.8}, "rev-vdW-DF2 against r²SCAN+rVV10": {"on_each_member's_sign": {"agree": 9, "disagree": 0}, "on_each_pair's_order": {"agree": 32, "disagree": 0, "too_close_to_tell": 4}, "mean_difference": 0.177, "mean_absolute_difference_as_percent_of_the_mean_size": 5.0, "mean_absolute_difference_in_changes_between_members_as_percent_of_their_mean_size": 9.0}, "RPBE against r²SCAN+rVV10": {"on_each_member's_sign": {"agree": 9, "disagree": 0}, "on_each_pair's_order": {"agree": 32, "disagree": 0, "too_close_to_tell": 4}, "mean_difference": -0.596, "mean_absolute_difference_as_percent_of_the_mean_size": 14.1, "mean_absolute_difference_in_changes_between_members_as_percent_of_their_mean_size": 10.2}}}]}